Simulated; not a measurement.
{"series": "on bare Ni(111): a precursor of Mo dissociates at its bond to Cl", "what_changes": "the rest of the precursor", "about": "These values are gathered from the members' own records, and the series may have further members that aren't given here. A pair of members is compared in the methods that have both. The methods disagree on it if two put it in opposite orders, each by more than any stated margin, and it's otherwise too close to tell if one is within that margin. Signs are counted likewise. A percentage is null where the mean size is within the margin. Agreement between methods doesn't show that they're right.", "quantities": [{"quantity": "the adsorption energy, in eV", "methods_and_checks": ["Plane-wave PAW DFT on slabs in the DFT code, with no zero-point terms. A learned potential proposed the structures, r²SCAN+rVV10 converged them, and any other method is a single point on those. This sort of step missed our check against measurements. Against 10 barriers from the gas to the dissociation of H₂, CH₄ and NH₃ on elemental metals, derived from experiments, r²SCAN+rVV10 was off by 0.34 eV on average (55% of their mean size), and too low in 9. Of 24 differences over 0.3 eV between those cases, r²SCAN+rVV10 had the right sign in 24, and was off by 0.26 eV (35%) on average. Most of the references are for a rigid face, where ours relaxes. That of H₂ on Ru is on the way in from the gas, where ours is a later saddle. No precursor was checked. The methods' agreement is therefore also counted without them."], "members": [{"member": "MoCl₅", "r²SCAN+rVV10": -4.82, "rev-vdW-DF2": -3.74, "RPBE": -1.63}, {"member": "MoO₂Cl₂", "r²SCAN+rVV10": -2.45, "rev-vdW-DF2": -1.66, "RPBE": 0.11}], "agreement": {"margin": 0.03, "rev-vdW-DF2 against r²SCAN+rVV10": {"on_each_member's_sign": {"agree": 2, "disagree": 0}, "on_each_pair's_order": {"agree": 1, "disagree": 0}, "mean_difference": 0.935, "mean_absolute_difference_as_percent_of_the_mean_size": 25.7, "mean_absolute_difference_in_changes_between_members_as_percent_of_their_mean_size": 12.2}, "RPBE against r²SCAN+rVV10": {"on_each_member's_sign": {"agree": 1, "disagree": 1}, "on_each_pair's_order": {"agree": 1, "disagree": 0}, "mean_difference": 2.88, "mean_absolute_difference_as_percent_of_the_mean_size": 79.1, "mean_absolute_difference_in_changes_between_members_as_percent_of_their_mean_size": 26.6}}}, {"quantity": "the reaction energy, in eV", "methods_and_checks": ["Plane-wave PAW DFT on slabs in the DFT code, with no zero-point terms. A learned potential proposed the structures, r²SCAN+rVV10 converged them, and any other method is a single point on those. This sort of step missed our check against measurements. Against 10 barriers from the gas to the dissociation of H₂, CH₄ and NH₃ on elemental metals, derived from experiments, r²SCAN+rVV10 was off by 0.34 eV on average (55% of their mean size), and too low in 9. Of 24 differences over 0.3 eV between those cases, r²SCAN+rVV10 had the right sign in 24, and was off by 0.26 eV (35%) on average. Most of the references are for a rigid face, where ours relaxes. That of H₂ on Ru is on the way in from the gas, where ours is a later saddle. No precursor was checked. The methods' agreement is therefore also counted without them."], "members": [{"member": "MoCl₅", "r²SCAN+rVV10": -5.46, "rev-vdW-DF2": -4.08, "RPBE": -1.77}, {"member": "MoO₂Cl₂", "r²SCAN+rVV10": -3.1, "rev-vdW-DF2": -2.38, "RPBE": -0.78}], "agreement": {"margin": 0.03, "rev-vdW-DF2 against r²SCAN+rVV10": {"on_each_member's_sign": {"agree": 2, "disagree": 0}, "on_each_pair's_order": {"agree": 1, "disagree": 0}, "mean_difference": 1.05, "mean_absolute_difference_as_percent_of_the_mean_size": 24.5, "mean_absolute_difference_in_changes_between_members_as_percent_of_their_mean_size": 28.0}, "RPBE against r²SCAN+rVV10": {"on_each_member's_sign": {"agree": 2, "disagree": 0}, "on_each_pair's_order": {"agree": 1, "disagree": 0}, "mean_difference": 3.0, "mean_absolute_difference_as_percent_of_the_mean_size": 70.2, "mean_absolute_difference_in_changes_between_members_as_percent_of_their_mean_size": 58.1}}}]}